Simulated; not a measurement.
{"formula": "V2Ni3Rh4", "space_group": "C2/m", "property": "plasma frequency and Fermi velocity", "method": {"name": "r²SCAN", "program": "The DFT code and BoltzTraP2 26.3.1", "known_error": "In our tests on 28 metals, its plasma frequencies missed the measured ones by 13% in the median and were mostly too high, most of all in the magnets Fe and FeSn, at 1.7 and 2.6 times the measured."}, "notes": ["BoltzTraP2 interpolated the bands from 4016 irreducible k-points. The sums over the Fermi surface are at 300 K, without spin–orbit coupling. The plasma frequency is Drude's, unscreened. All electrons are taken to have one mean free path λ, which isn't calculated. Correlations that make electrons heavier are left out.", "These are the figures of the magnetic order that is given, and can change much with that order."], "caution": "The crystal's structure or ground state is in some doubt; see the notes after the results.", "values": {"plasma_frequency_eV": 3.41, "rms_fermi_velocity_1e5_m_per_s": 2.34, "resistivity_times_mean_free_path_1e-16_ohm_m2": 11.1, "lowest_plasma_frequency_eV": 3.21, "highest_plasma_frequency_eV": 3.58, "resistivity_times_mean_free_path_along_best_axis_1e-16_ohm_m2": 10.4, "resistivity_times_mean_free_path_along_worst_axis_1e-16_ohm_m2": 12.6, "spin_polarisation_of_current_percent": -4}, "structure": {"cell": {"a": 8.03, "b": 3.747, "c": 7.765, "beta": 105.23}, "sites": [["V", "4i", 0.3304, 0, 0.7814], ["Ni", "2a", 0, 0, 0], ["Ni", "4i", 0.3348, 0, 0.4539], ["Rh", "4i", 0.0068, 0, 0.3363], ["Rh", "4i", 0.3357, 0, 0.1135]], "relaxed_in": "r²SCAN", "starting_structure": "a calculated one from the Alexandria database"}, "ground_state": {"method": "r²SCAN", "program": "dft", "energy_above_hull_meV_per_atom": 59, "magnetic_order": "ferrimagnetic"}, "notes_on_the_results": {"notes": ["The plasma frequency is 3.58 eV normal to the bc plane, 3.42 along b and 3.21 along c, with a root mean square of 3.41.", "The resistivity times λ is 10.4 × 10⁻¹⁶ Ω m² along b, 10.6 at 6° from a and 12.6 at 6° from the normal to the ab plane, with a harmonic mean of 11.1.", "The mean plasma frequency is 2.36 eV for the majority spin and 2.46 eV for the minority spin, which add in squares. In these sums the two spins have 0.36 and 0.66 states per eV and atom, with root-mean-square velocities of 2.73 and 2.09 × 10⁵ m/s. With one relaxation time, the current's spin polarisation is 4%, in favour of the minority spin.", "The remaining notes are on the crystal's structure and ground state.", "DFT often gives a metal weak moments that the real one lacks, so this one's may not be real."]}, "run_times": {"this_property": ["r²SCAN single point with band energies, 17 runs (9 atoms, 768 k-points, spin-polarised): from 22 s (bands at 320 k-points) to 44 s (bands at 502 k-points) on 16 vCPUs (AMD EPYC), summing to 9.3 min.", "BoltzTraP2, band interpolation and Boltzmann transport, 3 runs (9 atoms, 17 bands): from 6 s (180 irreducible k-points) to 14 s (1,334 irreducible k-points) on 4 vCPUs (AMD EPYC), summing to 28 s.", "BoltzTraP2, band interpolation and Boltzmann transport (9 atoms, 17 bands, 4,016 irreducible k-points): 41 s on 32 vCPUs (Intel Xeon).", "Together these used 2.9 vCPU-hours."]}}